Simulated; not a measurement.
{"formula": "Rb3Cu2VCl9", "space_group": "P-3m1", "property": "band gap", "method": {"name": "HSE06, without phonons or spin–orbit coupling", "program": "The DFT code, with its own PAW data", "known_error": "In our tests on 44 magnetic insulators of 3d metals, HSE06 missed the measured gap, mostly an edge of absorption, by 0.7 eV on average, and was usually too wide."}, "notes": ["HSE06 can hold up moments and open a false gap in a compound that is really a metal, as many with one d electron or a mixed valence are.", "The remaining notes are on the crystal's structure and ground state.", "r²SCAN binds monovalent Cu in halides too weakly against divalent Cu and the metal, by 0.3 to 0.5 eV for each Cu atom in our tests against measurement. So it makes the real CuCl, CuBr and CuI unstable, and halides with less Cu too stable.", "r²SCAN+U+rVV10 can choose the wrong magnetic order, or give one to a crystal that really has none."], "caution": "The crystal's structure or ground state is in some doubt; see the notes after the results.", "values": {"band_gap_eV": 0.41, "gap_type": null, "least_direct_gap_eV": null, "sizes_of_the_largest_moments_within_atomic_spheres_μB": {"V": 1.86, "Cu": 0.35, "Cl": 0.13}}, "structure": {"cell": {"a": 6.905, "c": 8.481}, "sites": [["Rb", "1a", 0, 0, 0], ["Rb", "2d", "1/3", "2/3", 0.3285], ["Cu", "2d", "1/3", "2/3", 0.8517], ["V", "1b", 0, 0, 0.5], ["Cl", "3e", 0.5, 0, 0], ["Cl", "6i", 0.1645, 0.8355, 0.662]], "relaxed_in": "r²SCAN+U+rVV10 (U = 1 eV on V)", "starting_structure": "a calculated one from the Alexandria database"}, "ground_state": {"method": "r²SCAN+U+rVV10", "program": "dft", "energy_above_hull_meV_per_atom": 6, "band_gap_eV": 0.0, "magnetic_order": "ferromagnetic"}, "notes_on_the_results": {"notes": ["By itself the majority spin has a gap of 2.19 eV, and the minority spin one of 0.41.", "The band edges were sought over the whole zone, but the least direct gap wasn't.", "HSE06's state is the lowest that the DFT code found in a search among other orbitals, spin states and valences, in the ground state's cell and magnetic order.", "It lies 7.3 meV per atom below the state that HSE06 reaches without a search, which has no gap.", "Its electrons have less symmetry than the structure, which wasn't relaxed in that state.", "A distortion would probably widen the gap.", "The search can miss a lower state, and doesn't try orders of the charges or orbitals that need a larger cell.", "The gap is from a k-mesh of 64 points, and changes by under 1% on one of 216.", "The remaining notes are on the crystal's structure and ground state.", "The crystal comes out as a metal with its U, which suits insulators: a U favours moments, and an order of charges or orbitals that would open a gap can be missed."]}, "run_times": {"this_property": ["HSE06 single point (15 atoms, 4×4×4 k-mesh, spin-polarised): 1.9 min on 16 vCPUs (Intel Xeon).", "HSE06 search for a lower state of the electrons (15 atoms, 4×4×4 k-mesh, spin-polarised): 22 min on 16 vCPUs (Intel Xeon).", "HSE06 single point with a search for the band edges (15 atoms, 4×4×4 k-mesh, spin-polarised): 1.7 min on 16 vCPUs (Intel Xeon).", "HSE06 single point with a search for the band edges, on a denser k-mesh (15 atoms, 6×6×6 k-mesh, spin-polarised): 4.8 min on 16 vCPUs (Intel Xeon).", "Together these used 8.1 vCPU-hours."]}}